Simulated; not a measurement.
{"formula": "CsAuC2", "space_group": "P4/mmm", "property": "lattice thermal conductivity", "of": {"temperature_K": 600}, "method": {"name": "the phonons' Boltzmann equation by relaxation times, with three-phonon and isotope scattering, and wave-like tunnelling between branches, on forces from r²SCAN", "program": "The DFT code and phono3py 4.13, with our own scripts for the force constants", "known_error": "In our tests near 300 K, some in PBEsol, crystals that were too anharmonic for this method or had imaginary modes came out at 0.3 to 4 times the measured value."}, "notes": ["The crystal is taken as perfectly ordered, and any mixing of its elements on one kind of site, as in a solid solution, would usually lower the conductivity, and greatly if their masses differ widely.", "Wavevectors q are in the reciprocal axes of the conventional cell.", "The values leave out spin–orbit coupling.", "The remaining notes are on the crystal's structure and ground state.", "In an intermetallic compound, boride, carbide or silicide of a transition metal, the gap in r²SCAN can be too wide as well as too narrow.", "With spin–orbit coupling a gap in r²SCAN is usually too narrow, so it needn't be nearer the real one than the gap without."], "caution": "Some of these results are doubtful; see the notes after them.", "values": {"conductivity_W_per_m_K": null}, "structure": {"cell": {"a": 4.787, "c": 5.191}, "sites": [["Cs", "1a", 0, 0, 0], ["Au", "1d", 0.5, 0.5, 0.5], ["C", "2h", 0.5, 0.5, 0.1194]], "relaxed_in": "r²SCAN", "starting_structure": "a calculated one from the Materials Project"}, "ground_state": {"method": "r²SCAN", "program": "dft", "energy_above_hull_meV_per_atom": 314, "magnetic_order": "none"}, "notes_on_the_results": {"notes": ["The conductivity isn't settled, since the fitted force constants give imaginary phonons, among them a long sound wave of 4i cm⁻¹ at q = (0, 0, 1/11) (in the Brillouin zone of P4/mmm), moving the atoms mostly perpendicular to c, with 55% of its kinetic energy on Au and 38% on Cs, which may be the fit's error or a real instability.", "With the imaginary modes simply left out, phono3py gives 6.1 W/(m K) at 600 K, as a mean over directions, with principal values from 0.82 to 17. That is by relaxation times and tunnelling, and without four-phonon scattering. It may be far off, and counts as no value. In our test in DFT, five real crystals with modes of up to 110i cm⁻¹ came out at 0.3 to 1.9 times their measured conductivities.", "In its harmonic spectrum, by frozen waves, a mode at Γ or on the zone's boundary is too soft, beside the calculation's noise, to be sure of its frequency or that it's real."]}, "run_times": {"this_property": ["Drawing of randomly displaced supercells: 1 s on 4 vCPUs (AMD EPYC).", "r²SCAN single point, 78 runs: from 12 s (16 atoms, 2×2×2 k-mesh) to 56 s (32 atoms, 2×2×2 k-mesh) on 4 vCPUs (Intel Xeon), summing to 41 min.", "r²SCAN single point, 22 runs: from 5 s (28 atoms, 12 k-points) to 29 s (32 atoms, 18 k-points) on 16 vCPUs, summing to 3.9 min.", "r²SCAN DFPT permittivity and Born charges with their ground state (4 atoms, 128 k-points, further k-points of its own for the field's response): 48 s on 4 vCPUs (Intel Xeon).", "phono3py, harmonic phonons, after a fit of force constants to given forces (4 atoms, 3,375 q-points): 6 s on 16 vCPUs (AMD EPYC).", "phono3py, phonon Boltzmann transport by relaxation times with three-phonon scattering, after a fit of force constants to given forces (4 atoms, 3,375 q-points): 71 s on 16 vCPUs (AMD EPYC).", "Together these used 4.2 vCPU-hours."]}}